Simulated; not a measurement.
{"series": "Ions by the loss of X from Ga(NEt2)X2, in the gas", "what_changes": "the ligand X", "about": "These values are gathered from the members' own records, and the series may have further members that aren't given here. A pair of members is compared in the methods that have both. The methods disagree on it if two put it in opposite orders, each by more than any stated margin, and it's otherwise too close to tell if one is within that margin. Signs are counted likewise. A percentage is null where the mean size is within the margin. Agreement between methods doesn't show that they're right.", "quantities": [{"quantity": "the threshold at 0 K of dissociative attachment, with the electron on what is lost, in eV", "methods_and_checks": ["A threshold is the least energy that an electron has to bring for the parts at rest, with no barrier or resonance calculated, and a negative one means that the step gives out energy. Single points in PySCF, in a triple-zeta basis with diffuse functions (quadruple zeta for CCSD(T)), on ωB97X-D3(BJ) structures, with a shared spin–orbit shift and, unless the value is vertical, zero-point energy. A member may never have been made. Each ion has the lowest form that any start reached. Other isomers weren't searched for, and may lie lower. Thresholds of attachment aren't checked against measurements."], "members": [{"member": "e⁻ + GaH2(NEt2) → GaH(NEt2) + H⁻ (X = H)", "ωB97M-V": 2.71, "PBE0-D3(BJ)": 2.74, "r²SCAN-D4": 2.66, "B2GP-PLYP-D3(BJ)": 2.9, "CCSD(T)": 2.78}, {"member": "e⁻ + GaMe2(NEt2) → GaMe(NEt2) + CH3⁻ (X = Me)", "ωB97M-V": 3.25, "PBE0-D3(BJ)": 3.25, "r²SCAN-D4": 3.14, "B2GP-PLYP-D3(BJ)": 3.28}, {"member": "e⁻ + GaCl2(NEt2) → GaCl(NEt2) + Cl⁻ (X = Cl)", "ωB97M-V": 0.77, "PBE0-D3(BJ)": 0.76, "r²SCAN-D4": 0.7, "B2GP-PLYP-D3(BJ)": 0.82}], "agreement": {"margin": 0.05, "all methods": {"on_each_member's_sign": {"agree": 3, "disagree": 0}, "on_each_pair's_order": {"agree": 3, "disagree": 0}}, "PBE0-D3(BJ) against ωB97M-V": {"on_each_member's_sign": {"agree": 3, "disagree": 0}, "on_each_pair's_order": {"agree": 3, "disagree": 0}, "mean_difference": 0.00667, "mean_absolute_difference_as_percent_of_the_mean_size": 0.6, "mean_absolute_difference_in_changes_between_members_as_percent_of_their_mean_size": 1.6}, "r²SCAN-D4 against ωB97M-V": {"on_each_member's_sign": {"agree": 3, "disagree": 0}, "on_each_pair's_order": {"agree": 3, "disagree": 0}, "mean_difference": -0.0767, "mean_absolute_difference_as_percent_of_the_mean_size": 3.4, "mean_absolute_difference_in_changes_between_members_as_percent_of_their_mean_size": 2.4}, "B2GP-PLYP-D3(BJ) against ωB97M-V": {"on_each_member's_sign": {"agree": 3, "disagree": 0}, "on_each_pair's_order": {"agree": 3, "disagree": 0}, "mean_difference": 0.09, "mean_absolute_difference_as_percent_of_the_mean_size": 4.0, "mean_absolute_difference_in_changes_between_members_as_percent_of_their_mean_size": 6.5}}}, {"quantity": "the threshold at 0 K of dissociative ionisation, in eV", "methods_and_checks": ["A threshold is the least energy that an electron has to bring for the parts at rest, with no barrier or resonance calculated, and a negative one means that the step gives out energy. Single points in PySCF, in a triple-zeta basis with diffuse functions (quadruple zeta for CCSD(T)), on ωB97X-D3(BJ) structures, with a shared spin–orbit shift and, unless the value is vertical, zero-point energy. A member may never have been made. Each ion has the lowest form that any start reached. Other isomers weren't searched for, and may lie lower. The check that follows covers only the members that are marked as within it. On 16 measured thresholds of dissociative ionisation (of halomethanes, three hydrides and three carbonyls), ωB97M-V is off by a mean of 0.25 eV (2.1%), which passes the limit of 3% that was set beforehand, as do its trends."], "members": [{"member": "e⁻ + GaMe2(NEt2) → GaMe(NEt2)⁺ + CH3 + 2 e⁻ (X = Me)", "ωB97M-V": 8.94, "PBE0-D3(BJ)": 8.82, "r²SCAN-D4": 8.72, "B2GP-PLYP-D3(BJ)": 8.86}, {"member": "e⁻ + GaCl2(NEt2) → GaCl(NEt2)⁺ + Cl + 2 e⁻ (X = Cl)", "note": "In ωB97M-V the form found of GaCl(NEt2)⁺ lies 0.87 eV above GaCl and NEt2⁺ (rearranged), so it's at best metastable, and a loose complex of those would be lower.", "ωB97M-V": 11.04, "PBE0-D3(BJ)": 10.98, "r²SCAN-D4": 11.02, "B2GP-PLYP-D3(BJ)": 11.02}], "agreement": {"margin": 0.05, "all methods": {"on_each_member's_sign": {"agree": 2, "disagree": 0}, "on_each_pair's_order": {"agree": 1, "disagree": 0}}, "PBE0-D3(BJ) against ωB97M-V": {"on_each_member's_sign": {"agree": 2, "disagree": 0}, "on_each_pair's_order": {"agree": 1, "disagree": 0}, "mean_difference": -0.09, "mean_absolute_difference_as_percent_of_the_mean_size": 0.9, "mean_absolute_difference_in_changes_between_members_as_percent_of_their_mean_size": 2.9}, "r²SCAN-D4 against ωB97M-V": {"on_each_member's_sign": {"agree": 2, "disagree": 0}, "on_each_pair's_order": {"agree": 1, "disagree": 0}, "mean_difference": -0.12, "mean_absolute_difference_as_percent_of_the_mean_size": 1.2, "mean_absolute_difference_in_changes_between_members_as_percent_of_their_mean_size": 9.5}, "B2GP-PLYP-D3(BJ) against ωB97M-V": {"on_each_member's_sign": {"agree": 2, "disagree": 0}, "on_each_pair's_order": {"agree": 1, "disagree": 0}, "mean_difference": -0.05, "mean_absolute_difference_as_percent_of_the_mean_size": 0.5, "mean_absolute_difference_in_changes_between_members_as_percent_of_their_mean_size": 2.9}}}, {"quantity": "the threshold at 0 K of dissociative attachment, with the electron on what remains, in eV", "methods_and_checks": ["A threshold is the least energy that an electron has to bring for the parts at rest, with no barrier or resonance calculated, and a negative one means that the step gives out energy. Single points in PySCF, in a triple-zeta basis with diffuse functions (quadruple zeta for CCSD(T)), on ωB97X-D3(BJ) structures, with a shared spin–orbit shift and, unless the value is vertical, zero-point energy. A member may never have been made. Each ion has the lowest form that any start reached. Other isomers weren't searched for, and may lie lower. Thresholds of attachment aren't checked against measurements."], "members": [{"member": "e⁻ + GaMe2(NEt2) → GaMe(NEt2)⁻ + CH3 (X = Me)", "ωB97M-V": 1.99, "PBE0-D3(BJ)": 1.99, "r²SCAN-D4": 1.82, "B2GP-PLYP-D3(BJ)": 2.01}, {"member": "e⁻ + GaCl2(NEt2) → GaCl(NEt2)⁻ + Cl (X = Cl)", "ωB97M-V": 1.95, "PBE0-D3(BJ)": 2.03, "r²SCAN-D4": 2.03, "B2GP-PLYP-D3(BJ)": 2.04}], "agreement": {"margin": 0.05, "all methods": {"on_each_member's_sign": {"agree": 2, "disagree": 0}, "on_each_pair's_order": {"agree": 0, "disagree": 0, "too_close_to_tell": 1}}, "PBE0-D3(BJ) against ωB97M-V": {"on_each_member's_sign": {"agree": 2, "disagree": 0}, "on_each_pair's_order": {"agree": 0, "disagree": 0, "too_close_to_tell": 1}, "mean_difference": 0.04, "mean_absolute_difference_as_percent_of_the_mean_size": 2.0, "mean_absolute_difference_in_changes_between_members_as_percent_of_their_mean_size": null}, "r²SCAN-D4 against ωB97M-V": {"on_each_member's_sign": {"agree": 2, "disagree": 0}, "on_each_pair's_order": {"agree": 0, "disagree": 0, "too_close_to_tell": 1}, "mean_difference": -0.045, "mean_absolute_difference_as_percent_of_the_mean_size": 6.3, "mean_absolute_difference_in_changes_between_members_as_percent_of_their_mean_size": null}, "B2GP-PLYP-D3(BJ) against ωB97M-V": {"on_each_member's_sign": {"agree": 2, "disagree": 0}, "on_each_pair's_order": {"agree": 0, "disagree": 0, "too_close_to_tell": 1}, "mean_difference": 0.055, "mean_absolute_difference_as_percent_of_the_mean_size": 2.8, "mean_absolute_difference_in_changes_between_members_as_percent_of_their_mean_size": null}}}]}